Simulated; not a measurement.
{"formula": "C4H12AlLi", "space_group": "P2_1/c", "property": "Bader charges", "method": {"name": "r²SCAN+rVV10, with Bader's analysis of the density", "program": "our DFT code", "known_error": "In our tests on over 100 crystals, our DFT code's and VASP's mean charges of an element differed by 0.01 e in the median, and by about 0.3 e at most, in perchlorates, where our DFT code's match a calculation with all the electrons."}, "notes": ["Sites are numbered by element in the order of the structure's list, and are given only where an element's atoms differ by 0.05 e or more.", "A Bader charge is not an oxidation state: in a salt it's usually smaller, and in an alloy it also counts how the atoms share the space.", "Our own script averages the atoms' charges, and gives any maximum of the density on a bond between two like atoms of a non-metal or metalloid to those atoms.", "The remaining notes are on the crystal's structure and ground state.", "The gap in r²SCAN+rVV10 is typically 20 to 30% too narrow, by our tests."], "values": {"mean_charges_e": {"Li": 0.9, "Al": 2.38, "C": -0.76, "H": -0.02}, "charges_of_unlike_sites_e": {"C1": -0.79, "C2": -0.77, "C3": -0.73, "C4": -0.73, "H1": -0.02, "H2": -0.04, "H3": 0.02, "H4": -0.04, "H5": -0.03, "H6": -0.01, "H7": -0.02, "H8": 0.0, "H9": -0.03, "H10": -0.02, "H11": -0.04, "H12": -0.02}, "mean_basin_volumes_Å3": {"Li": 3.4, "Al": 4.8, "C": 15.3, "H": 7.3}}, "structure": {"cell": {"a": 6.199, "b": 11.378, "c": 10.474, "beta": 117.81}, "sites": [["Li", "4e", 0.1671, 0.0651, 0.2731], ["Al", "4e", 0.2045, 0.6929, 0.254], ["C", "4e", 0.0949, 0.1558, 0.4363], ["C", "4e", 0.201, 0.6027, 0.4203], ["C", "4e", 0.1968, 0.6337, 0.7848], ["C", "4e", 0.5048, 0.6429, 0.241], ["H", "4e", 0.0306, 0.6096, 0.791], ["H", "4e", 0.0481, 0.6082, 0.4457], ["H", "4e", 0.0422, 0.1931, 0.5142], ["H", "4e", 0.1425, 0.0642, 0.4724], ["H", "4e", 0.1974, 0.5927, 0.6903], ["H", "4e", 0.2498, 0.5096, 0.4248], ["H", "4e", 0.2648, 0.2014, 0.4583], ["H", "4e", 0.3528, 0.6434, 0.5144], ["H", "4e", 0.3578, 0.6052, 0.883], ["H", "4e", 0.3882, 0.0858, 0.1664], ["H", "4e", 0.4478, 0.5935, 0.1403], ["H", "4e", 0.6149, 0.7189, 0.243]], "relaxed_in": "r²SCAN+rVV10", "starting_structure": "a calculated one from the Materials Project"}, "ground_state": {"method": "r²SCAN+rVV10", "program": "our DFT code", "energy_above_hull_meV_per_atom": 45, "magnetic_order": "none"}, "notes_on_the_results": {"notes": ["The basins leave out 4% of the cell, where the density is under 0.001 electrons per bohr³."]}, "run_times": {"this_property": ["Our DFT code, r²SCAN+rVV10 single point with Bader charges (72 atoms, 60 k-points): 37 s on 16 vCPUs (Intel Xeon)."]}}